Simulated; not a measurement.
{"formula": "La2Pd3AlSi4", "space_group": "P-4m2", "property": "plasma frequency and Fermi velocity", "method": {"name": "r²SCAN", "program": "The DFT code and BoltzTraP2 26.3.1", "known_error": "In our tests on 28 metals, its plasma frequencies missed the measured ones by 13% in the median and were mostly too high, most of all in the magnets Fe and FeSn, at 1.7 and 2.6 times the measured."}, "notes": ["BoltzTraP2 interpolated the bands from 276 irreducible k-points. The sums over the Fermi surface are at 300 K, without spin–orbit coupling. The plasma frequency is Drude's, unscreened. All electrons are taken to have one mean free path λ, which isn't calculated. Correlations that make electrons heavier are left out."], "structure": {"cell": {"a": 4.23, "c": 10.333}, "sites": [["La", "2g", 0, 0.5, 0.2573], ["Pd", "1a", 0, 0, 0], ["Pd", "2g", 0, 0.5, 0.6186], ["Al", "1b", 0.5, 0.5, 0], ["Si", "1c", 0.5, 0.5, 0.5], ["Si", "1d", 0, 0, 0.5], ["Si", "2g", 0, 0.5, 0.859]], "relaxed_in": "r²SCAN", "starting_structure": "a calculated one from the Alexandria database"}, "values": {"plasma_frequency_eV": 4.4, "rms_fermi_velocity_1e5_m_per_s": 6.01, "resistivity_times_mean_free_path_1e-16_ohm_m2": 16.7, "lowest_plasma_frequency_eV": 2.42, "highest_plasma_frequency_eV": 5.12, "resistivity_times_mean_free_path_along_best_axis_1e-16_ohm_m2": 12.8, "resistivity_times_mean_free_path_along_worst_axis_1e-16_ohm_m2": 43.8}, "ground_state": {"method": "r²SCAN", "program": "dft", "energy_above_hull_meV_per_atom": 36, "magnetic_order": "none"}, "notes_on_the_results": {"notes": ["The plasma frequency is 5.12 eV in the ab plane and 2.42 along c, with a root mean square of 4.40. On their own k-mesh, these sums have 0.38 states per eV and atom at the Fermi level.", "The resistivity times λ is 12.8 × 10⁻¹⁶ Ω m² in the ab plane and 43.8 along c, with a harmonic mean of 16.7."]}, "run_times": {"this_property": ["r²SCAN single point with band energies (10 atoms, 256 k-points, bands at 50 k-points): 22 s on 4 vCPUs (AMD EPYC).", "r²SCAN single point with band energies, 4 runs (10 atoms, 256 k-points): from 12 s (bands at 126 k-points) to 28 s (bands at 320 k-points) on 16 vCPUs (AMD EPYC), summing to 77 s.", "BoltzTraP2, band interpolation and Boltzmann transport, 3 runs (10 atoms, 5 bands): from 4 s (50 irreducible k-points) to 5 s (276 irreducible k-points) on 4 vCPUs (AMD EPYC), summing to 14 s.", "Together these used 23 vCPU-minutes."]}}